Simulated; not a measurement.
{"formula": "Ba3GaO", "space_group": "Pnma", "property": "surface energy and work function", "of": {"face": "(0 1 0)", "terminations": ["half a plane of Ba, with O at 0.39 Å beneath it as cut", "half a plane of Ba, with BaGa at 2.29 Å beneath it as cut"]}, "method": {"name": "r²SCAN+rVV10 on a slab", "program": "dft", "known_error": "In our r²SCAN tests, work functions were 0.2 eV too low on average and up to 0.7 (37 faces of 16 crystals), and five elements' mean surface energies within 21% of measurement; compounds' are untested."}, "notes": ["The surface stress is rough: in our test on one face of a metal, it went from 0.8 to 1.9 N/m with the mesh and the thickness.", "The cut leaves half of one plane on each side, and a face that ends in a whole plane can have very different values.", "The slab's two sides differ, so its energy and stress are their means, and any pair of numbers is in the order of the terminations.", "The slab is bare and stoichiometric. A learned potential (PET-OMat) chose its cut and starting positions, from which r²SCAN+rVV10 relaxed it, with its middle held. A reconstruction may have been missed, and no other thickness was tried."], "caution": "Some of these results are doubtful; see the notes after them.", "structure": {"cell": {"a": 7.641, "b": 10.701, "c": 7.594}, "sites": [["Ba", "4c", 0.005, 0.25, 0.072], ["Ba", "8d", 0.2369, 0.0361, 0.7352], ["Ga", "4c", 0.4851, 0.25, 0.9916], ["O", "4a", 0, 0, 0]], "relaxed_in": "r²SCAN+rVV10", "starting_structure": "a guess, made by putting other elements into another crystal's structure, and relaxing or resizing it with learned potentials", "slab": {"atoms": 40, "thickness_A": 10.7, "surface_cell": {"a": 7.59, "b": 15.28, "gamma": 90.0}}}, "values": {"mean_surface_energy_J_per_m2": 0.72, "work_function_eV": [2.06, 2.23], "mean_tensile_surface_stress_averaged_over_directions_N_per_m": 0.2, "outer_atoms_move_out_from_slab_middle_A": [{"Ba": 0.0}, {"Ba": -0.12}]}, "ground_state": {"method": "r²SCAN+rVV10", "program": "dft", "energy_above_hull_meV_per_atom": 0, "magnetic_order": "none"}, "notes_on_the_results": {"notes": ["Relaxing moves O atoms by up to 1.1 Å, so the values are of a face that has rearranged, and may no longer end as it was cut.", "The cut breaks 6.9 Ba–O (2.72 to 2.73 Å) and 3.4 Ba–Ga (3.45 to 3.55 Å) bonds per nm², besides 10.3 Ba–Ga (3.96 to 4.26 Å) contacts, for the two new faces together.", "Another cut of this face gives 0.63 J/m², as the mean of its two sides."]}, "run_times": {"this_property": ["The learned potential PET-OMat, first guess at the structure, which DFT may not use (20 atoms): 13 s on 4 vCPUs (AMD EPYC).", "The learned potential PET-OMat, screening and relaxations of candidate slabs, 3 runs (at most 112 atoms): from 55 s (1 face) to 4.2 min (12 faces) on 16 vCPUs, summing to 7.1 min.", "r²SCAN+rVV10 relaxation in a fixed cell, 4 runs (cell with vacuum, 5 steps): from 41 s (20 atoms, 25 k-points) to 2.1 min (40 atoms, 15 k-points) on 16 vCPUs (AMD EPYC), summing to 5.5 min.", "r²SCAN+rVV10 single point, 8 runs: from 32 s (20 atoms, 432 k-points) to 2.0 min (40 atoms, 32 k-points, cell with vacuum) on 16 vCPUs (AMD EPYC), summing to 8.9 min.", "Together these used 5.8 vCPU-hours.", "These runs were for 4 cuts of its faces together."]}}